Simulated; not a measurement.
{"formula": "Sr4CrTaO8", "space_group": "Cmmm", "property": "band gap", "method": {"name": "HSE06, without phonons or spin–orbit coupling, but for the values that name the coupling", "program": "dft", "known_error": "In our tests on 44 magnetic insulators of 3d metals, HSE06 missed the measured gap, mostly an edge of absorption, by 0.7 eV on average, and was usually too wide."}, "notes": ["Whether the gap is direct is judged in the zone of the magnetic cell, which is twice as large as the crystal's primitive cell and folds its bands.", "Excitations within a partly filled d shell can absorb light far below this gap.", "That is with the moments along c, and is only an estimate, since a magnet's band edges may be other states in the two methods.", "The remaining notes are on the crystal's structure and ground state.", "r²SCAN+U can choose the wrong magnetic order, or give one to a crystal that really has none."], "structure": {"cell": {"a": 5.545, "b": 12.671, "c": 5.537}, "sites": [["Sr", "4i", 0, 0.3515, 0], ["Sr", "4j", 0, 0.145, 0.5], ["Cr", "2a", 0, 0, 0], ["Ta", "2c", 0.5, 0, 0.5], ["O", "4i", 0, 0.1602, 0], ["O", "4j", 0, 0.3404, 0.5], ["O", "8o", 0.2501, 0, 0.2513]], "relaxed_in": "r²SCAN+U (U = 1 eV on Cr)", "starting_structure": "a guess, made by putting other elements into another crystal's structure, and relaxing or resizing it with learned potentials"}, "values": {"band_gap_eV": 4.34, "gap_type": "indirect, but nearly direct", "least_direct_gap_eV": 4.35, "band_gap_with_spin_orbit_eV": 4.28, "sizes_of_the_largest_moments_within_atomic_spheres_μB": {"Cr": 2.4}}, "ground_state": {"method": "r²SCAN+U", "program": "dft", "energy_above_hull_meV_per_atom": 0, "band_gap_eV": 3.16, "band_gap_with_spin_orbit_eV": 3.1, "magnetic_order": "antiferromagnetic"}, "notes_on_the_results": {"notes": ["The gap with spin–orbit coupling is HSE06's, less the 0.06 eV that the coupling takes from the gap in r²SCAN+U on this structure."]}, "run_times": {"this_property": ["HSE06 single point with band energies (28 atoms, 18 k-points, bands at 6 k-points, spin-polarised): 88 s on 16 vCPUs (AMD EPYC)."]}}